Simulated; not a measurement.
{"formula": "Ba12V4O19", "space_group": "C2/m", "property": "relaxed structure and formation energy", "method": {"name": "r²SCAN", "program": "dft", "known_error": "On oxides and halides in our tests, it missed measured formation enthalpies by 0.07 eV per atom and volumes by 1% on average. Its competing phases and elements may have used any of our builds. Put on one zero, their energies agreed within 0.13 meV per atom in nine of ten, but about one magnetic run in fifty ended in another state."}, "notes": ["The hull is built from a list of measured and predicted phases of these elements, in the same method. Most of those were relaxed by a learned potential and then loosely by DFT, which in a few left the potential's cell as it was.", "In our tests the cohesive energies of 22 transition metals missed by 0.4 eV per atom on average, and a compound carries its elements' errors in proportion.", "The states at the Fermi level are averaged over about 0.1 eV.", "A label such as Ba1 counts that element's sites, in the structure's order.", "The formation energy is relative to bcc Ba, bcc V and O₂ molecules.", "Without a U, r²SCAN can turn an insulating oxide or halide with moments into a metal.", "r²SCAN can give a metal moments that are too large, or that the real one lacks, and can choose the wrong order."], "caution": "Some of these results are doubtful; see the notes after them.", "values": {"formation_energy_eV_per_atom": -2.874, "energy_above_hull_meV_per_atom": 16, "cohesive_energy_eV_per_atom": 5.65, "band_gap_eV": 0.0, "states_at_fermi_level_per_eV_per_atom": 0.28, "unenhanced_sommerfeld_coefficient_mJ_per_K2_per_mol_of_atoms": 0.65, "density_g_per_cm3": 5.71, "volume_Å3_per_atom": 17.91, "magnetic_order": "ferromagnetic", "kind_of_order_is_decided_in_this_method": false, "net_moment_μB_per_formula_unit": 4.0, "dimensions_of_bonding": 3, "is_polar": false, "nearest_neighbours_Å": {"V–O": 1.81, "Ba–O": 2.57}, "neighbours": {"Ba1": "10 O at 2.92 to 3.19 Å", "Ba2": "9 O at 2.84 to 3.06 Å", "Ba3 and Ba5": "8 O at 2.64 to 3.05 Å", "Ba4 and Ba6": "7 O at 2.57 to 2.97 Å", "V": "4 O at 1.81 Å [VO₄ tetrahedron, angles 102 to 117°]", "O1 and O3": "6 Ba at 2.59 to 2.92 Å", "O2": "6 Ba (2 at 2.57, 2 at 2.68 and 2 at 3.04 Å)", "O4, O5 and O7": "1 V at 1.81 Å and 5 Ba at 2.65 to 3.19 Å", "O6": "1 V at 1.81 Å and 5 Ba (1 at 2.63 and 4 at 2.96 to 3.06 Å)"}, "shortest_distances_of_other_pairs_Å": {"Ba–V": 3.47, "Ba–Ba": 3.63}, "lowest_mixture_of_other_formulas": [{"formula": "Ba3VO5", "space_group": "P4/ncc", "share_of_atoms": 0.9, "formation_energy_eV_per_atom": -2.949, "structure_is_by_analogy": true}, {"formula": "BaO", "space_group": "Fm-3m", "share_of_atoms": 0.086, "formation_energy_eV_per_atom": -2.759, "structure_is_from": "the Materials Project"}, {"formula": "V", "share_of_atoms": 0.014}], "energy_above_that_mixture_meV_per_atom": 16}, "structure": {"cell": {"a": 10.249, "b": 11.905, "c": 10.278, "beta": 89.77}, "sites": [["Ba", "4g", 0, 0.245, 0], ["Ba", "4h", 0, 0.2385, 0.5], ["Ba", "4i", 0.0743, 0, 0.7535], ["Ba", "4i", 0.2427, 0, 0.427], ["Ba", "4i", 0.2485, 0, 0.0727], ["Ba", "4i", 0.4284, 0, 0.7604], ["V", "8j", 0.2492, 0.2499, 0.2529], ["O", "2a", 0, 0, 0], ["O", "2b", 0, 0.5, 0], ["O", "2c", 0, 0, 0.5], ["O", "8j", 0.1128, 0.1535, 0.2477], ["O", "8j", 0.1137, 0.3454, 0.7349], ["O", "8j", 0.2459, 0.3479, 0.3874], ["O", "8j", 0.2476, 0.3434, 0.114]], "relaxed_in": "r²SCAN", "before_relaxation": {"source": "a calculated one from the Materials Project", "space_group": "C2/m", "cell": {"a": 10.404, "b": 12.109, "c": 10.431, "beta": 90.08}, "sites": [["Ba", "4g", 0, 0.2459, 0], ["Ba", "4h", 0, 0.2369, 0.5], ["Ba", "4i", 0.074, 0, 0.7544], ["Ba", "4i", 0.2418, 0, 0.427], ["Ba", "4i", 0.2472, 0, 0.0727], ["Ba", "4i", 0.429, 0, 0.7621], ["V", "8j", 0.2492, 0.25, 0.2535], ["O", "2a", 0, 0, 0], ["O", "2b", 0, 0.5, 0], ["O", "2c", 0, 0, 0.5], ["O", "8j", 0.1121, 0.1526, 0.2521], ["O", "8j", 0.1132, 0.3468, 0.7379], ["O", "8j", 0.2433, 0.3492, 0.3884], ["O", "8j", 0.2499, 0.3445, 0.1133]]}}, "notes_on_the_results": {"notes": ["DFT reaches this structure both by itself and after a learned potential has taken the relaxation's first steps. No distortion of lower symmetry was looked for, except any that an order of spins or orbitals brings, so the crystal may be unstable against one.", "Through its 7 to 10 O, each Ba shares faces with 4 to 9 Ba, edges with 0 to 8 Ba and 2 to 4 V, and corners with 5 to 10 Ba and 0 to 2 V. Through its 4 O, V shares edges with 8 Ba, and corners with 4 Ba.", "No other structure of this formula was found to lie lower.", "The magnetic order is undecided, since the lowest states are too close to rank with confidence."]}, "run_times": {"relaxation_and_ground_state": ["The learned potential PET-OMat, first guess at the structure, which DFT may not use (35 atoms): 12 s on 4 vCPUs (AMD EPYC).", "r²SCAN single point, 10 runs (35 atoms): from 34 s (18 k-points, spin-polarised) to 8.1 min (63 k-points, spin-polarised, light settings) on 4 vCPUs, summing to 21 min.", "r²SCAN single point, 12 runs (spin-polarised): from 31 s to 98 s (both of those: 70 atoms, 32 k-points, light settings) on 16 vCPUs, summing to 12 min.", "r²SCAN single point, 6 runs (spin-polarised): from 4 s (70 atoms, 36 k-points, light settings) to 8 s (35 atoms, 192 k-points) on one H100 GPU, summing to 33 s.", "r²SCAN relaxation, 3 runs (35 atoms, spin-polarised): from 5 s (30 k-points, 5 steps) to 14 s (72 k-points, 10 steps) on one H100 GPU, summing to 27 s.", "r²SCAN single point with band energies, 2 runs (35 atoms, 192 k-points, spin-polarised): 6 s (bands at 51 k-points) and 9 s (bands at 149 k-points) on one H100 GPU.", "r²SCAN single point with band energies (35 atoms, 192 k-points, bands at 40 k-points, spin-polarised): 90 s on 16 vCPUs (Intel Xeon 6975P-C).", "Together these used 5.1 vCPU-hours and 74 s of an H100."]}}